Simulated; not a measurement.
{"formula": "Pb3Zn3(TeO6)(PO4)2", "space_group": "P321", "property": "Seebeck coefficient against doping and temperature", "of": {"carriers": "holes"}, "method": {"name": "Boltzmann equation at a constant relaxation time, on r²SCAN's bands with spin–orbit coupling", "program": "The DFT code and BoltzTraP2 26.3.1", "known_error": "In our only tests with gaps over 1 eV in r²SCAN, on three oxides and TiCoSb, whose gaps reach 2.2 eV, it fell short of all 14 measured coefficients, typically by a third."}, "notes": ["BoltzTraP2 interpolated the bands from 62 k-points that symmetry leaves distinct, and misses further points near the edges by about 2 meV.", "Each mass is that of one parabolic band with as many holes and the same conductivity or Seebeck coefficient.", "The values without an axis are for grains of all orientations side by side.", "While one sign of carrier conducts, the coefficient depends on how the relaxation time changes with energy, and not on its length. The second set of values has scattering in proportion to the density of states, which in doped crystals missed measurements by more, nearly always falling short, and sometimes had the wrong sign.", "Doping only moves the Fermi level in the static crystal's bands, which is crude at 10²¹ per cm³. Phonon drag and polarons are left out, and whether the crystal can be so doped or so heated isn't calculated.", "The remaining notes are on the crystal's structure and ground state.", "The gap in r²SCAN is typically 20 to 30% too narrow, by our tests.", "With spin–orbit coupling a gap in r²SCAN is usually too narrow, so it needn't be nearer the real one than the gap without."], "caution": "Some of these results are doubtful; see the notes after them.", "structure": {"cell": {"a": 8.402, "c": 5.195}, "sites": [["Pb", "3e", 0.4063, 0, 0], ["Zn", "3f", 0.7506, 0, 0.5], ["P", "2d", "1/3", "2/3", 0.4526], ["Te", "1a", 0, 0, 0], ["O", "2d", "1/3", "2/3", 0.7458], ["O", "6g", 0.0923, 0.2165, 0.7883], ["O", "6g", 0.2007, 0.7269, 0.3382]], "relaxed_in": "r²SCAN", "starting_structure": "a measured one from the Crystallography Open Database"}, "values": {"net_doping_per_cm3": [1e+18, 1e+19, 1e+20, 1e+21], "seebeck_coefficient_microvolt_per_K": {"300 K": [734, 535, 338, 145], "600 K": [799, 600, 402, 205], "900 K": [838, 640, 441, 244]}, "seebeck_coefficient_with_scattering_by_density_of_states_microvolt_per_K": {"300 K": [658, 460, 268, 102], "600 K": [758, 560, 363, 171], "900 K": [811, 613, 415, 220]}, "seebeck_coefficient_by_axis_microvolt_per_K": {"a": {"300 K": [730, 531, 334, 142], "600 K": [794, 596, 397, 200], "900 K": [834, 635, 437, 240]}, "c": {"300 K": [743, 545, 347, 154], "600 K": [809, 611, 412, 216], "900 K": [847, 649, 450, 253]}}, "conductivity_over_relaxation_time_1e18_per_ohm_m_s": {"300 K": [0.0049, 0.049, 0.48, 4.1], "600 K": [0.0029, 0.029, 0.29, 2.6], "900 K": [0.002, 0.02, 0.2, 1.9]}, "conductivity_over_relaxation_time_by_axis_1e18_per_ohm_m_s": {"a": {"300 K": [0.0052, 0.052, 0.51, 4.3], "600 K": [0.003, 0.03, 0.29, 2.6], "900 K": [0.002, 0.02, 0.2, 1.9]}, "c": {"300 K": [0.0043, 0.043, 0.42, 3.8], "600 K": [0.0027, 0.027, 0.27, 2.5], "900 K": [0.002, 0.02, 0.2, 1.9]}}, "fermi_level_below_the_valence_band_top_eV": {"300 K": [-0.16, -0.1, -0.04, 0.03], "600 K": [-0.38, -0.26, -0.14, -0.02], "900 K": [-0.63, -0.45, -0.27, -0.08]}, "conductivity_mass_in_electron_masses": {"300 K": [5.8, 5.8, 5.9, 6.8], "600 K": [9.7, 9.8, 9.9, 11], "900 K": [14, 14, 14, 15]}, "seebeck_mass_in_electron_masses": {"300 K": [6.4, 6.4, 6.4, 5.8], "600 K": [5.3, 5.3, 5.3, 5.0], "900 K": [4.8, 4.8, 4.8, 4.6]}, "highest_power_factor_over_relaxation_time_1e10_W_per_m_K2_s": {"300 K": 9.3, "600 K": 11, "900 K": 11}, "doping_at_that_power_factor_per_cm3": {"300 K": 6e+20, "600 K": 1e+21, "900 K": 1e+21}, "seebeck_coefficient_at_that_power_factor_microvolt_per_K": {"300 K": 183, "600 K": 205, "900 K": 244}, "gap_of_these_bands_eV": 3.56}, "ground_state": {"method": "r²SCAN", "program": "dft", "energy_above_hull_meV_per_atom": 0, "magnetic_order": "none"}, "notes_on_the_results": {"notes": ["The holes are so heavy that they may hop rather than move in bands, which the calculation assumes.", "The bands have a gap of 3.56 eV, against a gap of 3.78 eV without spin–orbit coupling.", "Within 0.3 eV of their top, the valence bands have maxima at Γ (one valley, shared by 2 bands), at M (3 valleys, in one spin–orbit branch, 0.11 eV lower), at a point near k = (0.21, 0, 0.03) (one valley, in one spin–orbit branch, 0.18 eV lower), at K (2 valleys, 0.18 eV lower) and further off at other points. Here k is in the reciprocal axes of the conventional cell. Valleys with a barrier of under 15 meV between them count as one. Where the coupling parts the spins, a valley that is named for a point may lie beside it.", "The highest power factor is sought among the dopings of 10¹⁷ to 10²¹ per cm³ that give the coefficient the carriers' own sign, and leave the Fermi level within 0.5 eV of the gap. At 600 and 900 K it is still rising at one of those limits."]}, "run_times": {"this_property": ["r²SCAN+SOC single point with band energies, 3 runs (23 atoms, 36 k-points): from 13 s (bands at 4 k-points) to 49 s (bands at 72 k-points) on 16 vCPUs (AMD EPYC), summing to 94 s.", "BoltzTraP2, band interpolation and Boltzmann transport (23 atoms, 32 bands, 62 irreducible k-points): 8 s on 4 vCPUs (Intel Xeon).", "BoltzTraP2, band interpolation and search for valleys (23 atoms, 32 bands, 62 irreducible k-points): 3 s on 4 vCPUs (Intel Xeon).", "Together these used 26 vCPU-minutes."]}}